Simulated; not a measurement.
{"material": "amorphous Zr₀.₈Hf₀.₂O₂ on InAs", "family": "amorphous insulators on silicon, germanium and other cubic channels", "design": {"channel": "InAs", "host": "Zr", "guest": "Hf", "share": 0.2, "nitrogen": 0}, "what": "one periodic stack of amorphous Zr₀.₈Hf₀.₂O₂ and InAs(001), with two interfaces", "formula": "Hf10In48Zr40As40O112", "method": "A stack is periodic, with two abrupt interfaces on InAs(001), and has no native oxide, interlayer, hydrogen or fixed charge. Both of the channel's faces end in In. The insulator has just enough extra anions to take the electrons of the faces' cut bonds. The insulator was melted and quenched between the faces by the learned potential PET-MAD, with every mass set to 25 u, under restraints that keep the channel whole, its back bonds free of anions, the anions apart and the film unpolarised. Then r²SCAN relaxed it for up to about eight steps at one k-point, with the channel's inner planes held, and lined up the two sides by the potentials at their atoms. The insulator's edges are medians over 6 cells of the glass alone, which PET-MAD quenched and r²SCAN relaxed. They are from PBE0 with 1/ε∞ of exact exchange, in one snapshot of PET-MAD's zero-point and 300 K vibrations. The channel's edges are HSE06's at r²SCAN's lattice, with the valence edge raised as spin–orbit coupling raises r²SCAN's. The code is our DFT code, but for the channel's lattice and spin–orbit shift and the glass's ε∞, which are VASP's.", "check_against_measurements": {"summary": "This method failed its check, against internal photoemission from one group on 12 channels and photoemission from seven groups on silicon. Between channels, a change in the insulator's conduction edge over the channel's valence edge was 0.68 eV off (root mean square), where 0.5 was allowed and predicting no change gives 0.70. A change of insulator was 0.69 eV off for electrons, against 0.64, and 0.87 for holes, against 0.92. Without silica, both were about twice as far off as predicting no change. Against internal photoemission, the conduction edges of insulators other than silica lay 0.5 eV too low on silicon, on average, and 0.5 eV too high on germanium. Barriers for holes were 0.7 eV too high on average, and Al₂O₃'s and HfO₂'s on silicon 0.9 to 2.3 eV too high. Nine of the alloy channels weren't compared, SiGe among them. The channel's gap, which the barrier for electrons subtracts, is unchecked, as are the density, the permittivity and the bonds.", "properties": {}}, "caveats": ["The potential feels no long-range field, and it sets where the ions near the interface end up, and so the interface's dipole. Melting eight pairs again in r²SCAN moved their mean barriers by up to 0.7 eV, and the standard errors leave that out.", "A stack has a gap if r²SCAN gives it over 0.3 eV at its one k-point. The others are averaged in, and the mean is unsound if they are the majority.", "By our own rule, a cell is partly crystallised if its cations' strongest Bragg peak is over half a perfect crystal's. Glassy ones have 0.15 to 0.4 of it, and some lie between.", "The hybrid's gaps of these glasses can miss those of real films by about 2 eV either way. Silica's is 9.9 eV against a measured 8.9 (Afanas'ev and Stesmans, 2000)."], "this_stack": {"electron_barrier_ev": 2.621, "hole_barrier_ev": 2.668, "r2scan_gap_at_one_k_point_ev": 1.252}, "mean_of_all_stacks": {"electron_barrier_ev": 2.753, "hole_barrier_ev": 2.535, "percent_with_a_gap": 100.0}, "partly_crystallised": false, "strongest_bragg_peak_of_the_cations": 0.216, "mean_atom_of_the_channel_faces": {"bonds_to_insulator_anions": 2.438, "bonds_to_insulator_cations": 0.0, "bonds_along_the_face": 0.0, "share_with_under_four_bonds": 0.0}, "largest_force_left_ev_angstrom": 0.111, "quench_ps": 13.8, "structure_from_learned_potential": {"lattice_angstrom": [[12.219, 0.0, 0.0], [0.0, 12.219, 0.0], [0.0, 0.0, 31.739]], "sites_fractional": [["In", 0.0443, 0.9967, 0.4852], ["In", 0.2247, 0.241, 0.4673], ["In", 0.0389, 0.5003, 0.4865], ["In", 0.2492, 0.7078, 0.4797], ["In", 0.5079, 0.0012, 0.4718], ["In", 0.7374, 0.1976, 0.4855], ["In", 0.5362, 0.4907, 0.4885], ["In", 0.7464, 0.7478, 0.4923], ["As", 0.1193, 0.3854, 0.4236], ["As", 0.3698, 0.1224, 0.4285], ["As", 0.1368, 0.8578, 0.4349], ["As", 0.3952, 0.6081, 0.4331], ["As", 0.6449, 0.3635, 0.4364], ["As", 0.8874, 0.11, 0.4347], ["As", 0.6462, 0.8752, 0.4328], ["As", 0.8839, 0.6236, 0.4453], ["In", 0.9895, 0.2453, 0.3842], ["In", 0.2462, 0.9931, 0.383], ["In", 0.9948, 0.7461, 0.3875], ["In", 0.2586, 0.5079, 0.3823], ["In", 0.5058, 0.2568, 0.3862], ["In", 0.7573, 0.0064, 0.3837], ["In", 0.5053, 0.7526, 0.387], ["In", 0.756, 0.5017, 0.3883], ["As", 0.125, 0.125, 0.3369], ["As", 0.375, 0.375, 0.3369], ["As", 0.125, 0.625, 0.3369], ["As", 0.375, 0.875, 0.3369], ["As", 0.625, 0.125, 0.3369], ["As", 0.875, 0.375, 0.3369], ["As", 0.625, 0.625, 0.3369], ["As", 0.875, 0.875, 0.3369], ["In", 0.0, 0.0, 0.2887], ["In", 0.25, 0.25, 0.2887], ["In", 0.0, 0.5, 0.2887], ["In", 0.25, 0.75, 0.2887], ["In", 0.5, 0.0, 0.2887], ["In", 0.75, 0.25, 0.2887], ["In", 0.5, 0.5, 0.2887], ["In", 0.75, 0.75, 0.2887], ["As", 0.125, 0.375, 0.2406], ["As", 0.375, 0.125, 0.2406], ["As", 0.125, 0.875, 0.2406], ["As", 0.375, 0.625, 0.2406], ["As", 0.625, 0.375, 0.2406], ["As", 0.875, 0.125, 0.2406], ["As", 0.625, 0.875, 0.2406], ["As", 0.875, 0.625, 0.2406], ["In", 0.0, 0.25, 0.1925], ["In", 0.25, 0.0, 0.1925], ["In", 0.0, 0.75, 0.1925], ["In", 0.25, 0.5, 0.1925], ["In", 0.5, 0.25, 0.1925], ["In", 0.75, 0.0, 0.1925], ["In", 0.5, 0.75, 0.1925], ["In", 0.75, 0.5, 0.1925], ["As", 0.125, 0.125, 0.1444], ["As", 0.375, 0.375, 0.1444], ["As", 0.125, 0.625, 0.1444], ["As", 0.375, 0.875, 0.1444], ["As", 0.625, 0.125, 0.1444], ["As", 0.875, 0.375, 0.1444], ["As", 0.625, 0.625, 0.1444], ["As", 0.875, 0.875, 0.1444], ["In", 0.9972, 0.0088, 0.0932], ["In", 0.2391, 0.259, 0.0954], ["In", 0.9993, 0.5026, 0.0952], ["In", 0.2424, 0.7558, 0.0946], ["In", 0.4984, 0.004, 0.0966], ["In", 0.7461, 0.2562, 0.0965], ["In", 0.4927, 0.5085, 0.0952], ["In", 0.747, 0.751, 0.0973], ["As", 0.1094, 0.3756, 0.0424], ["As", 0.3697, 0.1321, 0.0517], ["As", 0.1209, 0.8828, 0.0425], ["As", 0.3643, 0.63, 0.0448], ["As", 0.6246, 0.3864, 0.0487], ["As", 0.8778, 0.1504, 0.0459], ["As", 0.6319, 0.8841, 0.0496], ["As", 0.8753, 0.6347, 0.0476], ["In", 0.9645, 0.2804, 0.9834], ["In", 0.2588, 0.0088, 0.9991], ["In", 0.961, 0.7905, 0.9977], ["In", 0.2498, 0.4874, 0.9967], ["In", 0.5029, 0.2501, 0.006], ["In", 0.7507, 0.0225, 0.0027], ["In", 0.4803, 0.7835, 0.0075], ["In", 0.7557, 0.5044, 0.0007], ["O", 0.6909, 0.4029, 0.7091], ["Zr", 0.53, 0.2113, 0.8232], ["O", 0.8565, 0.7181, 0.812], ["Zr", 0.0917, 0.4668, 0.8942], ["O", 0.7092, 0.5403, 0.7903], ["O", 0.7225, 0.8886, 0.8], ["O", 0.3581, 0.2068, 0.8127], ["O", 0.9958, 0.4683, 0.6448], ["O", 0.1881, 0.3348, 0.5225], ["O", 0.3801, 0.4687, 0.7986], ["O", 0.9309, 0.8555, 0.7418], ["O", 0.4826, 0.5529, 0.7305], ["O", 0.2918, 0.7471, 0.5456], ["O", 0.36, 0.3105, 0.5872], ["Zr", 0.903, 0.0216, 0.7227], ["O", 0.8697, 0.5987, 0.7215], ["Zr", 0.5954, 0.9738, 0.7744], ["Hf", 0.6579, 0.8124, 0.6041], ["O", 0.8894, 0.9348, 0.9764], ["O", 0.2369, 0.1208, 0.9521], ["O", 0.3096, 0.2034, 0.6683], ["Hf", 0.2577, 0.3417, 0.639], ["O", 0.2774, 0.9219, 0.6109], ["O", 0.6346, 0.4636, 0.5402], ["Zr", 0.0747, 0.2976, 0.7427], ["O", 0.7791, 0.7583, 0.6401], ["Zr", 0.5506, 0.4762, 0.8155], ["Zr", 0.3091, 0.4313, 0.5457], ["O", 0.8433, 0.1135, 0.6342], ["O", 0.3263, 0.9043, 0.7835], ["Zr", 0.8987, 0.8752, 0.8095], ["O", 0.1711, 0.9646, 0.5376], ["O", 0.0884, 0.1592, 0.4964], ["O", 0.8925, 0.0395, 0.7844], ["O", 0.583, 0.8438, 0.6623], ["O", 0.5411, 0.2688, 0.9371], ["Zr", 0.3866, 0.7624, 0.8041], ["Zr", 0.1497, 0.845, 0.875], ["Zr", 0.9167, 0.7325, 0.5987], ["O", 0.0743, 0.9401, 0.9154], ["Zr", 0.3105, 0.0406, 0.8166], ["O", 0.9735, 0.4232, 0.7356], ["O", 0.5797, 0.1404, 0.4997], ["O", 0.7049, 0.7052, 0.8689], ["Zr", 0.1529, 0.2035, 0.9127], ["O", 0.7659, 0.4026, 0.6137], ["Zr", 0.2364, 0.7378, 0.7001], ["O", 0.9706, 0.3983, 0.5334], ["O", 0.4693, 0.352, 0.8541], ["O", 0.5876, 0.676, 0.4962], ["O", 0.3813, 0.9031, 0.9768], ["O", 0.2542, 0.7231, 0.8379], ["O", 0.144, 0.2548, 0.6017], ["O", 0.8035, 0.1673, 0.5476], ["O", 0.935, 0.2869, 0.6006], ["O", 0.2612, 0.7778, 0.9195], ["O", 0.6692, 0.1367, 0.7877], ["Zr", 0.7842, 0.4423, 0.9011], ["O", 0.5781, 0.0614, 0.719], ["O", 0.6983, 0.7235, 0.7345], ["O", 0.6024, 0.5971, 0.666], ["O", 0.1648, 0.8829, 0.7074], ["O", 0.3611, 0.009, 0.6943], ["Zr", 0.4578, 0.1493, 0.6798], ["O", 0.8334, 0.3835, 0.9594], ["O", 0.1771, 0.1165, 0.8555], ["O", 0.8211, 0.3269, 0.8607], ["O", 0.4133, 0.5617, 0.5352], ["Zr", 0.3002, 0.6365, 0.8909], ["Zr", 0.8923, 0.7067, 0.8862], ["O", 0.5092, 0.2841, 0.7114], ["O", 0.0152, 0.093, 0.5794], ["O", 0.2021, 0.5481, 0.9362], ["Zr", 0.9242, 0.0085, 0.9191], ["Zr", 0.2784, 0.3546, 0.8321], ["O", 0.7647, 0.063, 0.9329], ["O", 0.6533, 0.1842, 0.865], ["O", 0.2091, 0.6865, 0.6427], ["Hf", 0.6696, 0.2382, 0.732], ["O", 0.5853, 0.331, 0.785], ["Zr", 0.4135, 0.8761, 0.9141], ["Zr", 0.8015, 0.4608, 0.7493], ["O", 0.2323, 0.4851, 0.5992], ["O", 0.7025, 0.9741, 0.6015], ["O", 0.4234, 0.3466, 0.5075], ["Zr", 0.6888, 0.0375, 0.6626], ["Zr", 0.5469, 0.7044, 0.7061], ["Hf", 0.201, 0.0372, 0.7056], ["O", 0.1175, 0.304, 0.679], ["O", 0.6058, 0.1141, 0.9879], ["O", 0.4459, 0.7465, 0.8721], ["O", 0.4398, 0.5445, 0.9068], ["O", 0.9209, 0.1062, 0.8593], ["O", 0.8829, 0.8761, 0.8744], ["Zr", 0.4241, 0.9044, 0.6445], ["O", 0.4254, 0.8652, 0.5017], ["Zr", 0.8385, 0.7614, 0.701], ["Zr", 0.8098, 0.2, 0.8239], ["O", 0.084, 0.3519, 0.939], ["Zr", 0.3307, 0.9334, 0.5488], ["O", 0.1652, 0.5836, 0.7182], ["O", 0.3242, 0.6768, 0.7537], ["Hf", 0.1031, 0.9483, 0.596], ["Zr", 0.6472, 0.5193, 0.596], ["Zr", 0.4286, 0.377, 0.9196], ["Zr", 0.4712, 0.7174, 0.5376], ["Zr", 0.1756, 0.6498, 0.5824], ["O", 0.2283, 0.5078, 0.858], ["Hf", 0.584, 0.6418, 0.904], ["O", 0.6369, 0.4861, 0.8708], ["O", 0.5297, 0.7553, 0.9452], ["O", 0.6055, 0.2331, 0.579], ["O", 0.5832, 0.6756, 0.5828], ["O", 0.9111, 0.9533, 0.5194], ["Zr", 0.0139, 0.5581, 0.6929], ["Zr", 0.8542, 0.0108, 0.5717], ["Zr", 0.4764, 0.2218, 0.5452], ["O", 0.3904, 0.0819, 0.5422], ["Zr", 0.0251, 0.1874, 0.6418], ["O", 0.2952, 0.3039, 0.8975], ["Zr", 0.05, 0.0928, 0.8173], ["O", 0.0014, 0.1528, 0.9391], ["O", 0.0155, 0.5981, 0.5774], ["O", 0.3812, 0.3841, 0.9799], ["O", 0.3942, 0.7702, 0.6828], ["O", 0.6527, 0.2029, 0.6611], ["Zr", 0.0524, 0.2512, 0.5483], ["O", 0.6889, 0.5579, 0.9431], ["O", 0.9026, 0.712, 0.9457], ["O", 0.5323, 0.4266, 0.625], ["O", 0.478, 0.8552, 0.5839], ["O", 0.1837, 0.0875, 0.7679], ["O", 0.7801, 0.7989, 0.5563], ["O", 0.5317, 0.8211, 0.7668], ["O", 0.7862, 0.9275, 0.6926], ["O", 0.2075, 0.3727, 0.7675], ["O", 0.8125, 0.5916, 0.5892], ["O", 0.7862, 0.1286, 0.714], ["O", 0.4862, 0.0415, 0.8126], ["Hf", 0.6865, 0.7147, 0.8024], ["O", 0.5148, 0.0446, 0.6369], ["O", 0.1787, 0.573, 0.5158], ["O", 0.7968, 0.3028, 0.7704], ["Hf", 0.53, 0.4416, 0.6853], ["O", 0.922, 0.5253, 0.8877], ["O", 0.0273, 0.1316, 0.7089], ["Hf", 0.6149, 0.1178, 0.9237], ["O", 0.0628, 0.9227, 0.8218], ["O", 0.0544, 0.7104, 0.8759], ["Zr", 0.751, 0.2423, 0.6055], ["O", 0.1246, 0.0488, 0.648], ["O", 0.5329, 0.6433, 0.8126], ["O", 0.9925, 0.2303, 0.7908], ["O", 0.9407, 0.9071, 0.6109], ["Hf", 0.9166, 0.4622, 0.5911], ["O", 0.3065, 0.9417, 0.8682], ["O", 0.0807, 0.7871, 0.5814], ["O", 0.5162, 0.0017, 0.906], ["O", 0.972, 0.7038, 0.663], ["O", 0.3463, 0.4341, 0.6852], ["Zr", 0.3123, 0.5066, 0.7425], ["O", 0.1175, 0.3349, 0.8568]]}, "structure_after_r2scan": {"lattice_angstrom": [[12.219, 0.0, 0.0], [0.0, 12.219, 0.0], [0.0, 0.0, 31.739]], "sites_fractional": [["In", 0.0426, 0.9876, 0.485], ["In", 0.2219, 0.2344, 0.4672], ["In", 0.039, 0.4945, 0.4881], ["In", 0.2512, 0.6973, 0.4809], ["In", 0.5028, 0.9959, 0.4751], ["In", 0.7395, 0.1905, 0.487], ["In", 0.5386, 0.4821, 0.4898], ["In", 0.7457, 0.7447, 0.4928], ["As", 0.1176, 0.381, 0.4244], ["As", 0.3705, 0.1187, 0.4298], ["As", 0.1402, 0.8499, 0.4355], ["As", 0.3971, 0.6006, 0.4339], ["As", 0.6467, 0.3566, 0.4371], ["As", 0.8877, 0.1047, 0.4353], ["As", 0.6423, 0.872, 0.4345], ["As", 0.8839, 0.6199, 0.4463], ["In", 0.9871, 0.2426, 0.3847], ["In", 0.2455, 0.9914, 0.3838], ["In", 0.9937, 0.7441, 0.3881], ["In", 0.2566, 0.5051, 0.3833], ["In", 0.5045, 0.2545, 0.3866], ["In", 0.7539, 0.0028, 0.3847], ["In", 0.5026, 0.7501, 0.3881], ["In", 0.7544, 0.4991, 0.3892], ["As", 0.125, 0.125, 0.3369], ["As", 0.375, 0.375, 0.3369], ["As", 0.125, 0.625, 0.3369], ["As", 0.375, 0.875, 0.3369], ["As", 0.625, 0.125, 0.3369], ["As", 0.875, 0.375, 0.3369], ["As", 0.625, 0.625, 0.3369], ["As", 0.875, 0.875, 0.3369], ["In", 0.0, 0.0, 0.2887], ["In", 0.25, 0.25, 0.2887], ["In", 0.0, 0.5, 0.2887], ["In", 0.25, 0.75, 0.2887], ["In", 0.5, 0.0, 0.2887], ["In", 0.75, 0.25, 0.2887], ["In", 0.5, 0.5, 0.2887], ["In", 0.75, 0.75, 0.2887], ["As", 0.125, 0.375, 0.2406], ["As", 0.375, 0.125, 0.2406], ["As", 0.125, 0.875, 0.2406], ["As", 0.375, 0.625, 0.2406], ["As", 0.625, 0.375, 0.2406], ["As", 0.875, 0.125, 0.2406], ["As", 0.625, 0.875, 0.2406], ["As", 0.875, 0.625, 0.2406], ["In", 0.0, 0.25, 0.1925], ["In", 0.25, 0.0, 0.1925], ["In", 0.0, 0.75, 0.1925], ["In", 0.25, 0.5, 0.1925], ["In", 0.5, 0.25, 0.1925], ["In", 0.75, 0.0, 0.1925], ["In", 0.5, 0.75, 0.1925], ["In", 0.75, 0.5, 0.1925], ["As", 0.125, 0.125, 0.1444], ["As", 0.375, 0.375, 0.1444], ["As", 0.125, 0.625, 0.1444], ["As", 0.375, 0.875, 0.1444], ["As", 0.625, 0.125, 0.1444], ["As", 0.875, 0.375, 0.1444], ["As", 0.625, 0.625, 0.1444], ["As", 0.875, 0.875, 0.1444], ["In", 0.9984, 0.006, 0.0933], ["In", 0.24, 0.2575, 0.0952], ["In", 0.001, 0.4999, 0.095], ["In", 0.2436, 0.7539, 0.0943], ["In", 0.4992, 0.0025, 0.0965], ["In", 0.7472, 0.2553, 0.0961], ["In", 0.4929, 0.5073, 0.0953], ["In", 0.7491, 0.7484, 0.0969], ["As", 0.1068, 0.3685, 0.0422], ["As", 0.37, 0.1295, 0.0515], ["As", 0.12, 0.8789, 0.0423], ["As", 0.3632, 0.6253, 0.0443], ["As", 0.6241, 0.3852, 0.0486], ["As", 0.8785, 0.1459, 0.0461], ["As", 0.6309, 0.8799, 0.0496], ["As", 0.8772, 0.6312, 0.0471], ["In", 0.9599, 0.2731, 0.9825], ["In", 0.2579, 0.0053, 0.9995], ["In", 0.9613, 0.7862, 0.9963], ["In", 0.2478, 0.4801, 0.997], ["In", 0.5038, 0.247, 0.0062], ["In", 0.7492, 0.0176, 0.0032], ["In", 0.4803, 0.7781, 0.0075], ["In", 0.7545, 0.5034, 0.0003], ["O", 0.6868, 0.3932, 0.7093], ["Zr", 0.5257, 0.2012, 0.8241], ["O", 0.8525, 0.7082, 0.812], ["Zr", 0.0858, 0.4615, 0.8939], ["O", 0.7026, 0.531, 0.79], ["O", 0.7188, 0.8798, 0.8011], ["O", 0.3526, 0.1967, 0.8155], ["O", 0.9955, 0.4604, 0.6446], ["O", 0.1929, 0.3218, 0.5243], ["O", 0.3763, 0.4586, 0.7983], ["O", 0.9271, 0.8457, 0.7423], ["O", 0.4782, 0.5453, 0.7303], ["O", 0.2918, 0.7364, 0.5468], ["O", 0.36, 0.292, 0.5909], ["Zr", 0.9005, 0.0115, 0.7222], ["O", 0.8656, 0.5882, 0.7217], ["Zr", 0.5922, 0.9643, 0.7747], ["Hf", 0.6581, 0.8045, 0.6046], ["O", 0.8863, 0.9293, 0.977], ["O", 0.2319, 0.1154, 0.9521], ["O", 0.2979, 0.1863, 0.6735], ["Hf", 0.2517, 0.3274, 0.6406], ["O", 0.277, 0.9131, 0.6111], ["O", 0.6409, 0.4577, 0.5405], ["Zr", 0.0702, 0.2873, 0.7429], ["O", 0.778, 0.7484, 0.6407], ["Zr", 0.5465, 0.4657, 0.8157], ["Zr", 0.3132, 0.4164, 0.5486], ["O", 0.8487, 0.1033, 0.6366], ["O", 0.3255, 0.8935, 0.785], ["Zr", 0.8938, 0.8655, 0.8098], ["O", 0.17, 0.9535, 0.538], ["O", 0.0883, 0.1499, 0.4968], ["O", 0.8909, 0.0285, 0.7841], ["O", 0.5826, 0.8392, 0.663], ["O", 0.5391, 0.2622, 0.937], ["Zr", 0.3824, 0.7514, 0.8051], ["Zr", 0.1434, 0.833, 0.8764], ["Zr", 0.917, 0.7218, 0.5999], ["O", 0.0684, 0.9239, 0.9184], ["Zr", 0.3057, 0.0305, 0.8178], ["O", 0.9686, 0.4125, 0.7358], ["O", 0.5838, 0.1324, 0.5015], ["O", 0.7018, 0.6979, 0.8688], ["Zr", 0.1484, 0.1981, 0.9125], ["O", 0.7673, 0.3925, 0.6145], ["Zr", 0.2351, 0.7283, 0.7001], ["O", 0.9738, 0.3879, 0.5338], ["O", 0.466, 0.3433, 0.8544], ["O", 0.5895, 0.6679, 0.4976], ["O", 0.3788, 0.8969, 0.9774], ["O", 0.2495, 0.7147, 0.8392], ["O", 0.1437, 0.2388, 0.6028], ["O", 0.805, 0.1552, 0.549], ["O", 0.9356, 0.2771, 0.6009], ["O", 0.2569, 0.7685, 0.9208], ["O", 0.665, 0.1259, 0.7882], ["Zr", 0.7778, 0.4311, 0.9016], ["O", 0.5724, 0.0515, 0.719], ["O", 0.6959, 0.7157, 0.7349], ["O", 0.6017, 0.5885, 0.6669], ["O", 0.1667, 0.8744, 0.7068], ["O", 0.3611, 0.9956, 0.6952], ["Zr", 0.4524, 0.1381, 0.6803], ["O", 0.8281, 0.3773, 0.9602], ["O", 0.1696, 0.1077, 0.8562], ["O", 0.8171, 0.3149, 0.8617], ["O", 0.4138, 0.55, 0.5374], ["Zr", 0.296, 0.6273, 0.8922], ["Zr", 0.886, 0.696, 0.8867], ["O", 0.507, 0.2734, 0.7104], ["O", 0.0141, 0.0809, 0.5793], ["O", 0.1984, 0.539, 0.9365], ["Zr", 0.9209, 0.9995, 0.9191], ["Zr", 0.2736, 0.3471, 0.8323], ["O", 0.7608, 0.0527, 0.9326], ["O", 0.649, 0.1751, 0.8655], ["O", 0.213, 0.675, 0.6425], ["Hf", 0.666, 0.2287, 0.7323], ["O", 0.5796, 0.3195, 0.785], ["Zr", 0.4085, 0.8687, 0.9148], ["Zr", 0.7971, 0.4512, 0.7496], ["O", 0.2312, 0.4689, 0.6012], ["O", 0.7022, 0.9676, 0.6027], ["O", 0.4299, 0.3351, 0.5116], ["Zr", 0.6852, 0.0267, 0.6638], ["Zr", 0.5452, 0.6957, 0.7061], ["Hf", 0.2017, 0.0301, 0.7054], ["O", 0.1107, 0.2961, 0.6791], ["O", 0.6055, 0.1105, 0.9884], ["O", 0.4413, 0.74, 0.8726], ["O", 0.4362, 0.5368, 0.9074], ["O", 0.917, 0.0952, 0.859], ["O", 0.8793, 0.8655, 0.8747], ["Zr", 0.4227, 0.8945, 0.6447], ["O", 0.4253, 0.8509, 0.5023], ["Zr", 0.8365, 0.7509, 0.7014], ["Zr", 0.8065, 0.19, 0.8241], ["O", 0.0771, 0.3461, 0.9386], ["Zr", 0.3291, 0.919, 0.5489], ["O", 0.1624, 0.5735, 0.718], ["O", 0.3193, 0.667, 0.7545], ["Hf", 0.1028, 0.9374, 0.5963], ["Zr", 0.6491, 0.5101, 0.5966], ["Zr", 0.4252, 0.3693, 0.9196], ["Zr", 0.4723, 0.7058, 0.5387], ["Zr", 0.1752, 0.6375, 0.5828], ["O", 0.2251, 0.5001, 0.8584], ["Hf", 0.5793, 0.6346, 0.9033], ["O", 0.6328, 0.4774, 0.871], ["O", 0.5259, 0.7481, 0.9451], ["O", 0.6093, 0.2282, 0.5797], ["O", 0.5857, 0.6665, 0.5839], ["O", 0.9091, 0.9414, 0.5188], ["Zr", 0.0109, 0.5462, 0.6938], ["Zr", 0.8536, 0.9983, 0.5716], ["Zr", 0.4796, 0.2076, 0.5473], ["O", 0.3984, 0.0633, 0.5394], ["Zr", 0.0205, 0.1732, 0.642], ["O", 0.2909, 0.2968, 0.898], ["Zr", 0.0466, 0.0811, 0.8167], ["O", 0.9974, 0.1446, 0.9385], ["O", 0.0152, 0.5878, 0.5768], ["O", 0.3802, 0.3782, 0.9802], ["O", 0.3938, 0.7609, 0.6832], ["O", 0.6548, 0.1922, 0.6615], ["Zr", 0.0538, 0.2399, 0.549], ["O", 0.685, 0.5522, 0.9428], ["O", 0.8956, 0.7045, 0.9462], ["O", 0.5307, 0.4204, 0.6252], ["O", 0.4783, 0.8444, 0.5846], ["O", 0.1823, 0.0749, 0.7686], ["O", 0.7793, 0.7941, 0.5577], ["O", 0.5309, 0.8085, 0.7692], ["O", 0.7846, 0.9169, 0.6924], ["O", 0.2027, 0.3628, 0.768], ["O", 0.8135, 0.5826, 0.5899], ["O", 0.7805, 0.1156, 0.7158], ["O", 0.4817, 0.0327, 0.8122], ["Hf", 0.6818, 0.7056, 0.8028], ["O", 0.5091, 0.0381, 0.6362], ["O", 0.1812, 0.5622, 0.5172], ["O", 0.7923, 0.2935, 0.7709], ["Hf", 0.5265, 0.433, 0.6852], ["O", 0.9141, 0.5162, 0.8877], ["O", 0.0259, 0.1224, 0.7098], ["Hf", 0.6117, 0.1098, 0.9242], ["O", 0.059, 0.9112, 0.8233], ["O", 0.0502, 0.6963, 0.8773], ["Zr", 0.754, 0.2316, 0.6068], ["O", 0.1202, 0.0356, 0.6487], ["O", 0.5295, 0.6327, 0.8157], ["O", 0.9888, 0.22, 0.7911], ["O", 0.9403, 0.8961, 0.6109], ["Hf", 0.9168, 0.4519, 0.5911], ["O", 0.299, 0.9336, 0.8697], ["O", 0.0818, 0.7755, 0.5827], ["O", 0.5092, 0.9967, 0.9069], ["O", 0.9717, 0.6936, 0.664], ["O", 0.344, 0.4202, 0.686], ["Zr", 0.3081, 0.4965, 0.7425], ["O", 0.1138, 0.3289, 0.857]]}, "definitions": "The barrier for holes is the channel's valence edge less the insulator's, and that for electrons is the insulator's conduction edge less the channel's. By our own rule, the glass's valence edge passes over one filled level for every 20 anions, which in oxides usually puts it 0.2 to 0.7 eV under the highest, and with nitrogen can put it further. Its conduction edge passes over up to as many empty levels that are spread over fewer than ten atoms.", "run_times": ["r²SCAN and HSE06 on the channel's crystal in our DFT code (8 atoms): 52 s on 16 vCPUs (AMD EPYC).", "melt, quench and vibrations of the glass with PET-MAD, 6 runs (105 atoms): 776 to 2,480 s each on 4 vCPUs (AMD EPYC, Intel Xeon).", "r²SCAN relaxation of the glass in our DFT code, 6 runs (105 atoms): 126 to 591 s each on 16 vCPUs (AMD EPYC, Intel Xeon).", "levels of the glass in our DFT code, once with HSE06 and twice with dielectric-dependent PBE0, 6 runs (105 atoms): 230 to 538 s each on 16 vCPUs (AMD EPYC, Intel Xeon).", "melt and quench of the insulator on the channel with PET-MAD, 10 runs (250 atoms): 624 to 1,853 s each on 16 vCPUs (AMD EPYC, Intel Xeon).", "r²SCAN relaxation of the stack in our DFT code, 10 runs (250 atoms): 372 to 615 s each on 16 vCPUs (AMD EPYC, Intel Xeon)."]}